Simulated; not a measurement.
{"formula": "ZrTe4", "space_group": "P4/mcc", "property": "orbital make-up of the electronic states", "method": {"name": "r²SCAN+rVV10, with Löwdin's projections of the states", "program": "our DFT code", "known_error": "In our tests on 61 crystals, our DFT code and VASP agreed within 0.05 eV on a centre and 1 point on a share nine times in ten, but another choice of orbitals often changes a share by 10 to 60% of itself, and typically moves a centre by 0.1 eV, or by 0.3 for an early metal's d and 0.7 for a metal's p."}, "notes": ["Our DFT code projects the states on free atoms' orbitals, made orthogonal by Löwdin's method, and our own script averages over energy, so counts and shares are approximate.", "A shell's centre is the mean energy of the middle 80% of its filled states, over all its element's atoms, and its marks are the means around their 10% and 90% points. Its count includes its share of the bonds, so a formally empty shell has one too.", "Energies are from the Fermi level, and states are counted down to −17 eV. A shell may have gaps between its marks, so its centre is a mean and needn't be a level. Weight in a distant band can pull a mark far out, and the centre too.", "Densities of states are of both spins, and are converged to about 5%, except beside narrow peaks and in dips. Those at the Fermi level are averaged over about 0.1 eV, so beside a steep edge they take in its tail.", "The rest of the states lies in shells that aren't named, such as most elements' outer s, or in no orbital, as between the atoms. Most metals' empty p shells aren't projected on, so their neighbours' counts and shares take in part of that weight.", "These states are calculated without spin–orbit coupling, which would split Te 5p."], "values": {"filled_shells": {"Zr 4d": {"electrons_per_atom": 3.0, "centre_eV": -2.6, "lower_mark_eV": null, "upper_mark_eV": -0.9}, "Te 5s": {"electrons_per_atom": 1.9, "centre_eV": -11.25, "lower_mark_eV": -12.8, "upper_mark_eV": -7.4}, "Te 5p": {"electrons_per_atom": 4.2, "centre_eV": -2.88, "lower_mark_eV": -5.6, "upper_mark_eV": -1.0}}, "states_at_the_fermi_level_per_eV_per_atom": 0.24, "mean_states_per_eV_per_atom_in_ranges_from_the_fermi_level": {"−1.5 to 0 eV": 0.6, "−0.3 to 0 eV": 0.17, "0 to 0.3 eV": 0.27, "0 to 1.5 eV": 0.35}, "shares_at_the_fermi_level_percent": {"Te 5p": 49, "Zr 4d": 45, "Te 5s": 2, "the rest": 3}, "states_at_the_fermi_level_per_eV_per_atom_of_its_element": {"Zr 4d": 0.55, "Te 5s": 0.007, "Te 5p": 0.15}}, "structure": {"cell": {"a": 6.582, "c": 7.273}, "sites": [["Zr", "2a", 0, 0, 0.25], ["Te", "8m", 0.141, 0.3336, 0]], "relaxed_in": "r²SCAN+rVV10", "starting_structure": "a calculated one, made by putting other elements into a structure from the Materials Project or the Crystallography Open Database and relaxing it with the learned potential PET-OMat"}, "ground_state": {"method": "r²SCAN+rVV10", "program": "our DFT code", "energy_above_hull_meV_per_atom": 19, "magnetic_order": "none"}, "notes_on_the_results": {"notes": ["Part of Zr 4d lies far down, among the s bands, which pull its lower mark down to −7.9 eV, so that isn't given as a value.", "Within 1.5 eV of the Fermi level the density of states, per eV and atom and averaged over about 0.1 eV, is highest (1.23) at −1.45 eV. It stays above half of that from −2.88 to −0.83 eV. Within 1.5 eV of the Fermi level it is lowest (0.16) at −0.20 eV."]}, "run_times": {"this_property": ["Our DFT code, r²SCAN+rVV10 single point with density of states (10 atoms, 180 k-points, 900-point k-mesh for the density of states): 18 s on 16 vCPUs (AMD EPYC)."]}}